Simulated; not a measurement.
{"film": "amorphous In–Zn oxide (In:Zn = 5:1)", "defect": "one added H", "method": "Plane-wave PAW DFT in VASP 6.6.1, with the potentials In_d, Ga_d_GW, Zn, O and H, at 450 eV, in a periodic amorphous cell of about 72 metal atoms, made self-consistent at the one k-point (¼, ¼, ¼). Each run begins with a rough one in PBEsol, which in a charged cell gives a BRMIX warning, as it starts from neutral atoms. Every run is a single point at a structure that r²SCAN relaxed in our DFT code, in a cell that a learned potential had quenched. A defect's structure is a minimum from a search about one site. It needn't be the lowest there, nor its charge the stable one. The cell has one defect for about 100 O, and a uniform background cancels any charge. Its O are matched to the perfect film's by the least movement, which also names any vacant site, and a distance from the defect is from the nearest of that site and its H. r²SCAN and LAK are meta-GGAs, and HSE06 is a screened hybrid. A quadrupole coupling, as NMR sees it, is C_Q = eQV_zz/h, where V_zz is the largest principal value in size of the electric field gradient at the nucleus, with the atoms at rest and no spin. η is that tensor's asymmetry, from 0 to 1, and near 1 the sign of C_Q means little. Q is 2.85783 for ²H, −25.58 for ¹⁷O, 772 for ¹¹⁵In, 107 for ⁷¹Ga and 122 for ⁶⁷Zn, in mb (Pyykkö, Mol. Phys. 116, 1328, 2018), the last good to 8%. The cores are frozen, so their polarisation is left out. The atoms described are any H, any hydroxyl's O, the nearest metal to any H on metal and, where electrons are trapped, the nearby metal or pair of metals whose spheres gain most s electrons in r²SCAN. Beside an H, those must also match the metals that hold the electrons in our DFT code. If that leaves no O or no metal, the most changed one is added, which is that within 4 Å whose 1s level the defect moves most, up or down. In, Ga and Zn count as bonded to O within 2.65, 2.35 and 2.5 Å, and to H within 2.45, 2.2 and 2.25, and H to O within 1.3.", "film's_making": "The film is modelled by 7 cubic, periodic and stoichiometric cells of 174 atoms, with no surface and no hydrogen of their own. A learned potential cooled each from a melt, at 30 K/ps from 1,900 to 700 K, at no pressure. Most compositions were cooled more slowly, but those like this one then tend to crystallise. 1 more of this film's cells was dropped for beginning to crystallise. r²SCAN relaxed the cells to zero pressure, though a cube keeps a shear stress of about 1 GPa, and aged them: it put a vacancy (neutral, and +2) or a proton at each O, or a hydride beside each metal atom, relaxed, undid that and relaxed again, and kept any form that was over 0.04 eV lower with no O–O or metal–metal bond. A wider search can still find lower ones. A sputtered or ALD film isn't made so, and its structure may differ.", "known_errors": "Against PySCF's r²SCAN with all electrons in 11 small molecules, the gradients at In, Ga and Zn were on average 10 to 12% too small with the usual potentials, and 2 to 4% with semicore ones, which free the next s and p shells. With either they were about 4% too small at O, and 3% too large at H. In four cells of amorphous InGaZnO₄, semicore potentials raised In's by 10%, Ga's by 9% and Zn's by 4%. No value here is corrected for that. In five defects' cells with the usual potentials, a cutoff of 600 eV or four k-points moved an element's in r²SCAN by under 1% on average. No larger cell was tried, and no second code has repeated a film.", "lab_check": "Against seven measured couplings of Zn, Ga and O in crystalline oxides and hydroxides, r²SCAN's median miss was 20%, which misses our bar of 15%, LAK's 20% and HSE06's 18%. r²SCAN's were 20 to 26% too small at three Ga, 43% at the one Zn, and up to 17% too large at three O. With semicore potentials, which we tried afterwards, its median miss was 18%. We found none at In or H, or in a film.", "series": "Quadrupole couplings: added H atoms in amorphous In–Zn oxide (In:Zn = 5:1)", "cell": {"name": "cell 2, site 88", "atoms_with_no_defect": "In60 Zn12 O102", "side_Å": 13.31, "film's_density_g/cm³": 6.63}, "charge": "+1", "hydrogen_is": "a hydroxyl", "atoms_within_4_Å_of_the_defect_or_described_below,_by_their_numbers_in_this_cell,_xyz_in_Å": "H 174: 0.00 0.00 0.00; O 129: -0.90 0.06 0.34; Zn 70: -2.43 -0.17 -0.99; O 142: 0.74 1.36 -2.17; In 50: -1.25 1.79 1.64; Zn 64: -1.21 -1.15 2.21; O 112: 1.97 1.99 0.17; O 170: 1.81 -1.31 -1.75; In 13: 2.58 0.59 -1.22; In 39: -0.03 -1.54 -2.83; In 33: 0.52 3.05 -1.00; O 88: -0.59 -2.77 1.68; O 96: -0.36 -3.16 -1.38; O 79: -1.09 0.42 3.31; O 116: -1.26 3.30 0.04; Zn 66: -1.79 -3.05 0.13; O 91: -2.07 -1.19 -2.69; O 124: -3.25 -1.62 0.02; O 107: 0.46 2.70 2.44; O 101: -3.32 1.45 0.96; In 22: 1.74 -3.34 -0.86", "nuclei": [{"nucleus": "²H of atom 174", "is": "a hydroxyl's H", "neighbours_(and_how_many_O_each_metal_has)": "nearest O at 0.965 and 2.66 Å; its O has Zn at 2.04 Å (4 O), In at 2.20 Å (6 O), Zn at 2.25 Å (4 O)", "C_Q_MHz": {"r²SCAN": 0.308, "LAK": 0.309, "HSE06": 0.309}, "η": {"r²SCAN": 0.04, "LAK": 0.04, "HSE06": 0.04}}, {"nucleus": "¹⁷O of atom 129", "is": "a hydroxyl's O", "neighbours_(and_how_many_O_each_metal_has)": "Zn at 2.04 Å (4 O), In at 2.20 Å (6 O), Zn at 2.25 Å (4 O); H at 0.965 Å", "from_the_defect_Å": 0.97, "in_the_perfect_film": "Zn at 1.93 Å (4 O), Zn at 1.99 Å (4 O), In at 2.07 Å (6 O)", "moved_from_there_Å": 0.06, "in_the_perfect_film_in_r²SCAN": {"C_Q_MHz": 3.48, "η": 0.8}, "C_Q_MHz": {"r²SCAN": -6.56, "LAK": -6.79, "HSE06": -6.6}, "η": {"r²SCAN": 0.53, "LAK": 0.49, "HSE06": 0.54}}, {"nucleus": "⁶⁷Zn of atom 64", "is": "the most changed metal within 4 Å", "neighbours": "O at 1.82, 1.91, 1.99 and 2.25 Å; nearest metal Zn at 2.88 Å", "from_the_defect_Å": 2.77, "in_the_perfect_film": "O at 1.86, 1.99, 1.99 and 2.05 Å; nearest metal Zn at 2.77 Å", "moved_from_there_Å": 0.25, "in_the_perfect_film_in_r²SCAN": {"C_Q_MHz": 28.7, "η": 0.74}, "C_Q_MHz": {"r²SCAN": -38.4, "LAK": -38.5, "HSE06": -40.7}, "η": {"r²SCAN": 0.85, "LAK": 0.87, "HSE06": 0.8}}], "other_atoms_within_4_Å": {"columns": "the atom (and its neighbours), its distance from the defect in Å, C_Q in MHz in the perfect film in r²SCAN, the same here in r²SCAN, LAK and HSE06, and η here in r²SCAN", "rows": ["Zn 70 (4 O) 2.63 19.1 -16.1 -16.4 -16.6 0.58", "O 142 (In3) 2.66 3.79 3.40 3.01 3.69 0.22", "In 50 (6 O) 2.73 231 175 173 186 0.49", "O 112 (In3) 2.81 5.13 4.75 4.25 5.09 0.24", "O 170 (In4) 2.84 -2.18 -2.22 -1.98 -2.37 0.51", "In 13 (5 O) 2.92 191 -137 -136 -144 0.89", "In 39 (5 O) 3.22 380 358 354 376 0.23", "In 33 (5 O) 3.26 -274 -256 -253 -272 0.85", "O 88 (InZn2) 3.29 4.97 5.32 4.90 5.54 0.53", "O 96 (In3Zn) 3.47 -1.12 -1.09 -1.02 -1.14 0.49", "O 79 (In3Zn) 3.51 -2.30 -1.96 -1.76 -2.10 0.60", "O 116 (In3Zn) 3.53 5.14 5.01 4.68 5.31 0.40", "Zn 66 (4 O) 3.54 10.1 10.2 10.3 10.5 0.94", "O 91 (In3Zn) 3.60 3.43 3.35 3.19 3.51 0.57", "O 124 (InZn3) 3.64 -3.05 -2.69 -2.60 -2.75 0.58", "O 107 (In4, was In3) 3.67 4.36 3.93 3.68 4.15 0.55", "O 101 (In3, was In4) 3.75 4.40 4.16 3.84 4.45 0.61", "In 22 (5 O) 3.87 -136 -143 -142 -154 0.28"]}, "run_times": ["r²SCAN ground state, with core levels and field gradients, in VASP, 2 runs (174 to 175 atoms): 461 to 627 s each on 16 vCPUs (AMD EPYC).", "LAK ground state, with core levels and field gradients, in VASP (175 atoms): 1,045 s on 16 vCPUs (AMD EPYC).", "HSE06 ground state, with core levels and field gradients, in VASP (175 atoms): 2,423 s on 16 vCPUs (AMD EPYC)."]}